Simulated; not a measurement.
{"formula": "Zr3TaSe8", "space_group": "R-3m", "property": "Bader charges", "method": {"name": "r²SCAN+rVV10, with Bader's analysis of the density", "program": "our DFT code", "known_error": "In our tests on over 100 crystals, our DFT code's and VASP's mean charges of an element differed by 0.01 e in the median, and by about 0.3 e at most, in perchlorates, where our DFT code's match a calculation with all the electrons."}, "notes": ["Sites are numbered by element in the order of the structure's list, and are given only where an element's atoms differ by 0.05 e or more.", "A Bader charge is not an oxidation state: in a salt it's usually smaller, and in an alloy it also counts how the atoms share the space.", "Our own script averages the atoms' charges, and gives any maximum of the density on a bond between two like atoms of a non-metal or metalloid to those atoms.", "Electrons between the atoms, as in an electride, count as an atom's unless the density has a maximum there.", "The values leave out spin–orbit coupling."], "values": {"mean_charges_e": {"Zr": 1.98, "Ta": 1.87, "Se": -0.98}, "charges_of_unlike_sites_e": {"Se1": -1.02, "Se2": -0.96}, "mean_basin_volumes_Å3": {"Zr": 13.3, "Ta": 13.6, "Se": 31.0}}, "structure": {"cell": {"a": 7.414, "c": 19.007}, "sites": [["Zr", "9d", 0.5, 0, 0.5], ["Ta", "3b", 0, 0, 0.5], ["Se", "6c", 0, 0, 0.2513], ["Se", "18h", 0.1611, 0.8389, 0.5834]], "relaxed_in": "r²SCAN+rVV10", "starting_structure": "a calculated one from the Alexandria database"}, "ground_state": {"method": "r²SCAN+rVV10", "program": "our DFT code", "energy_above_hull_meV_per_atom": 37, "magnetic_order": "none"}, "run_times": {"this_property": ["Our DFT code, r²SCAN+rVV10 single point with Bader charges (12 atoms, 7×7×7 k-mesh): 21 s on 16 vCPUs (Intel Xeon)."]}}